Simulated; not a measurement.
{"formula": "ZrTi2Pt4Sb4", "space_group": "I-42m", "property": "Seebeck coefficient against doping and temperature", "of": {"carriers": "electrons"}, "method": {"name": "Boltzmann equation at a constant relaxation time, on r²SCAN's bands with spin–orbit coupling", "program": "The DFT code and BoltzTraP2 26.3.1", "known_error": "In our tests on 18 doped crystals with gaps under 1 eV in r²SCAN, it missed 76 measured coefficients by 24 μV/K in the median, and nine in ten by under 100."}, "notes": ["BoltzTraP2 interpolated the bands from 146 k-points that symmetry leaves distinct, and misses further points near the edges by about 2 meV.", "In an intermetallic compound of a transition metal, HSE06 can make the gap far too wide.", "Each mass is that of one parabolic band with as many electrons and the same conductivity or Seebeck coefficient. Those are of the electrons alone, and count the undoped crystal's own among them.", "The values without an axis are for grains of all orientations side by side.", "While one sign of carrier conducts, the coefficient depends on how the relaxation time changes with energy, and not on its length. The second set of values has scattering in proportion to the density of states, which in doped crystals missed measurements by more, nearly always falling short, and sometimes had the wrong sign.", "Doping only moves the Fermi level in the static crystal's bands, which is crude at 10²¹ per cm³. Phonon drag and polarons are left out, and whether the crystal can be so doped or so heated isn't calculated.", "The remaining notes are on the crystal's structure and ground state.", "With spin–orbit coupling a gap in r²SCAN is usually too narrow, so it needn't be nearer the real one than the gap without."], "caution": "Some of these results are doubtful; see the notes after them.", "structure": {"cell": {"a": 6.278, "c": 12.281}, "sites": [["Zr", "2a", 0, 0, 0], ["Ti", "4d", 0, 0.5, 0.25], ["Pt", "8i", 0.2372, 0.2372, 0.1345], ["Sb", "4c", 0, 0.5, 0], ["Sb", "4e", 0, 0, 0.266]], "relaxed_in": "r²SCAN", "starting_structure": "a calculated one from the Open Quantum Materials Database"}, "values": {"net_doping_per_cm3": [1e+18, 1e+19, 1e+20, 1e+21], "seebeck_coefficient_microvolt_per_K": {"300 K": [-516, -321, -153, -63], "600 K": [-641, -445, -258, -114], "900 K": [-242, -502, -327, -158]}, "seebeck_coefficient_with_scattering_by_density_of_states_microvolt_per_K": {"300 K": [-440, -247, -84, -11], "600 K": [-546, -350, -163, -28], "900 K": [-356, -412, -228, -62]}, "seebeck_coefficient_by_axis_microvolt_per_K": {"a": {"300 K": [-506, -312, -147, -75], "600 K": [-645, -450, -266, -134], "900 K": [-72, -508, -348, -183]}, "c": {"300 K": [-522, -327, -156, -56], "600 K": [-638, -441, -252, -102], "900 K": [-399, -498, -314, -139]}}, "conductivity_over_relaxation_time_1e18_per_ohm_m_s": {"300 K": [0.026, 0.26, 2.4, 18], "600 K": [0.021, 0.21, 2.0, 15], "900 K": [0.039, 0.16, 1.5, 12]}, "conductivity_over_relaxation_time_by_axis_1e18_per_ohm_m_s": {"a": {"300 K": [0.015, 0.15, 1.3, 10], "600 K": [0.012, 0.12, 1.1, 9.2], "900 K": [0.028, 0.095, 0.89, 7.6]}, "c": {"300 K": [0.048, 0.48, 4.6, 33], "600 K": [0.04, 0.39, 3.8, 28], "900 K": [0.061, 0.29, 2.7, 21]}}, "undoped_seebeck_coefficient_microvolt_per_K": {"600 K": -24, "900 K": 5}, "undoped_seebeck_coefficient_with_scattering_by_density_of_states_microvolt_per_K": {"600 K": -321, "900 K": -203}, "undoped_seebeck_coefficient_by_axis_microvolt_per_K": {"a": {"600 K": 274, "900 K": 194}, "c": {"600 K": -349, "900 K": -212}}, "undoped_conductivity_over_relaxation_time_1e18_per_ohm_m_s": {"600 K": 0.00095, "900 K": 0.035}, "undoped_conductivity_over_relaxation_time_by_axis_1e18_per_ohm_m_s": {"a": {"600 K": 0.00074, "900 K": 0.028}, "c": {"600 K": 0.0014, "900 K": 0.049}}, "undoped_carriers_of_each_sign_per_cm3": {"600 K": 2.4e+16, "900 K": 1.2e+18}, "fermi_level_above_the_conduction_band_bottom_eV": {"300 K": [-0.09, -0.03, 0.05, 0.21], "600 K": [-0.25, -0.13, 0.0, 0.18], "900 K": [-0.4, -0.27, -0.08, 0.13]}, "conductivity_mass_in_electron_masses": {"300 K": [1.1, 1.1, 1.2, 1.6], "600 K": [1.3, 1.4, 1.4, 1.8], "900 K": [1.8, 1.8, 1.9, 2.4]}, "seebeck_mass_in_electron_masses": {"300 K": [1.2, 1.2, 1.3, 2.2], "600 K": [1.6, 1.6, 1.7, 2.1], "900 K": [1.9, 1.9, 2.0, 2.2]}, "highest_power_factor_over_relaxation_time_1e10_W_per_m_K2_s": {"300 K": 7.3, "600 K": 20, "900 K": 30}, "doping_at_that_power_factor_per_cm3": {"300 K": 8e+20, "600 K": 7e+20, "900 K": 1e+21}, "seebeck_coefficient_at_that_power_factor_microvolt_per_K": {"300 K": -71, "600 K": -130, "900 K": -160}, "with_a_coefficient_of_at_least_100_microvolt_per_K": {"highest_power_factor_over_relaxation_time_1e10_W_per_m_K2_s": {"300 K": 6.4}, "doping_at_that_power_factor_per_cm3": {"300 K": 3e+20}, "seebeck_coefficient_at_that_power_factor_microvolt_per_K": {"300 K": -101}}, "gap_of_these_bands_eV": 0.91}, "ground_state": {"method": "r²SCAN", "program": "dft", "energy_above_hull_meV_per_atom": 11, "magnetic_order": "none"}, "notes_on_the_results": {"notes": ["The undoped crystal's own electrons and holes change the coefficient by 10 μV/K or more up to 10¹⁹ per cm³ at 900 K, and the second set's often at heavier doping and lower temperature too. Those values hang on the gap, and on giving electrons and holes the same relaxation time. HSE06 gives these bands a gap of 1.40 eV.", "The bands have a gap of 0.91 eV, against a gap of 1.03 eV without spin–orbit coupling.", "Within 0.3 eV of their bottom, the conduction bands have minima at the zone-boundary point k = (0, 0, 1) (one valley), at the zone-boundary point k = (0, 0, 1) (one valley, 0.15 eV higher) and at the zone-boundary point k = (0, 0, 1) (one valley, 0.29 eV higher). Here k is in the reciprocal axes of the conventional cell. Valleys with a barrier of under 15 meV between them count as one.", "The undoped values hang on the gap, and the coefficient above all on the assumption that electrons and holes have the same relaxation time. At 900 K the two sets disagree even in its sign, so the bands alone don't settle it. At 600 K they hold only for a perfect crystal, since a real one's defects can outnumber so few carriers. At 300 K the gap is too wide for the sums to give them.", "The highest power factor is sought among the dopings of 10¹⁷ to 10²¹ per cm³ that give the coefficient the carriers' own sign, and leave the Fermi level within 0.5 eV of the gap. At 300 K its coefficient is under 100 μV/K in size, so the carriers' own conduction of heat would leave a poor thermoelectric.", "The remaining notes are on the crystal's structure and ground state.", "Without spin–orbit coupling, a narrow gap in r²SCAN of a compound of Sb, Te, Hg or Tl can be too wide as well as too narrow."]}, "run_times": {"this_property": ["r²SCAN+SOC single point with band energies, 3 runs (11 atoms, 36 k-points): from 44 s (bands at 61 k-points) to 53 s (bands at 20 k-points) on 16 vCPUs, summing to 2.4 min.", "BoltzTraP2, band interpolation and Boltzmann transport (11 atoms, 32 bands, 146 irreducible k-points): 8 s on 4 vCPUs (AMD EPYC).", "BoltzTraP2, band interpolation and search for valleys (11 atoms, 32 bands, 146 irreducible k-points): 3 s on 4 vCPUs (AMD EPYC).", "Together these used 39 vCPU-minutes."]}}